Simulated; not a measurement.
{"formula": "Ti5Ta4W2", "space_group": "P-1", "property": "plasma frequency and Fermi velocity", "method": {"name": "r²SCAN", "program": "The DFT code and BoltzTraP2 26.3.1", "known_error": "In our tests on 28 metals, its plasma frequencies missed the measured ones by 13% in the median and were mostly too high, most of all in the magnets Fe and FeSn, at 1.7 and 2.6 times the measured."}, "notes": ["BoltzTraP2 interpolated the bands from 14554 irreducible k-points. The sums over the Fermi surface are at 300 K, without spin–orbit coupling. The plasma frequency is Drude's, unscreened. All electrons are taken to have one mean free path λ, which isn't calculated. Correlations that make electrons heavier are left out.", "These are the figures of the magnetic order that is given, and can change much with that order."], "caution": "The crystal's structure or ground state is in some doubt; see the notes after the results.", "values": {"plasma_frequency_eV": 2.93, "rms_fermi_velocity_1e5_m_per_s": 2.16, "resistivity_times_mean_free_path_1e-16_ohm_m2": 13.7, "lowest_plasma_frequency_eV": 2.62, "highest_plasma_frequency_eV": 3.31, "resistivity_times_mean_free_path_along_best_axis_1e-16_ohm_m2": 11.1, "resistivity_times_mean_free_path_along_worst_axis_1e-16_ohm_m2": 16.6}, "structure": {"cell": {"a": 2.842, "b": 7.092, "c": 9.54, "alpha": 92.17, "beta": 95.62, "gamma": 98.17}, "sites": [["Ti", "1a", 0, 0, 0], ["Ti", "2i", 0.0274, 0.8125, 0.4435], ["Ti", "2i", 0.4769, 0.0799, 0.2745], ["Ta", "2i", 0.2108, 0.6378, 0.9113], ["Ta", "2i", 0.2874, 0.4594, 0.3612], ["W", "2i", 0.3754, 0.2748, 0.8217]], "relaxed_in": "r²SCAN", "starting_structure": "a calculated one from the Alexandria database"}, "ground_state": {"method": "r²SCAN", "program": "dft", "energy_above_hull_meV_per_atom": 80, "magnetic_order": "antiferromagnetic"}, "notes_on_the_results": {"notes": ["The plasma frequency is 3.31 eV at 24° from a, 2.81 at 19° from the normal to the ac plane and 2.62 at 14° from the normal to the ab plane, with a root mean square of 2.93. On their own k-mesh, these sums have 1.21 states per eV and atom at the Fermi level.", "The resistivity times λ is 11.1 × 10⁻¹⁶ Ω m² at 26° from a, 14.6 at 7° from [110] and 16.6 at 16° from the normal to the ab plane, with a harmonic mean of 13.7.", "The remaining notes are on the crystal's structure and ground state.", "DFT often gives a metal weak moments that the real one lacks, so this one's may not be real."]}, "run_times": {"this_property": ["r²SCAN single point with band energies, 76 runs (22 atoms, 270 k-points, spin-polarised): from 92 s to 7.1 min (both of those: bands at 364 k-points) on 16 vCPUs, summing to 4.0 h.", "BoltzTraP2, band interpolation and Boltzmann transport, 4 runs (22 atoms): from 4 s (38 bands, 114 irreducible k-points) to 33 s (40 bands, 2,278 irreducible k-points) on 4 vCPUs (AMD EPYC), summing to 52 s.", "BoltzTraP2, band interpolation and Boltzmann transport, 2 runs (22 atoms, 40 bands): 2.2 min (6,806 irreducible k-points) and 11 min (14,554 irreducible k-points) on 32 vCPUs (AMD EPYC).", "Together these used 71 vCPU-hours."]}}